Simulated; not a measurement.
{"formula": "Sr2AmOsO6", "space_group": "P2_1/c", "property": "band gap", "method": {"name": "HSE06, without phonons or spin–orbit coupling", "program": "our DFT code", "known_error": "We have no test on such magnets, and in our tests on four magnetic dioxides of actinides HSE06 missed the measured gap by 0.3 eV on average."}, "notes": ["With americium this gap may depend on the code: in our one test, of its diiodide, VASP's was 0.4 eV narrower than our DFT code's.", "HSE06 with spin–orbit coupling isn't set up here for magnets.", "Spin–orbit coupling, which is left out, splits a partly filled f shell, and may change this gap markedly.", "The remaining notes are on the crystal's structure and ground state.", "Nearly all the compounds of Am from which the hull is built are copies of like elements' compounds, so a missing competing phase is likelier than usual.", "A partly filled 5f shell has several states in r²SCAN, and a calculation can end in one that is up to 0.1 eV per atom above the lowest, with another gap and another ranking of the magnetic orders. In our tests against measurement, r²SCAN bound trivalent americium too weakly, by about 0.8 eV for each Am atom, and tetravalent by 0.4. So it can make americium divalent where it really isn't.", "The ground state's moments on americium are the spins alone, without the orbital moments that spin–orbit coupling brings. In trivalent americium, the usual kind, the orbital moment cancels the spin, so americium may really have no moment.", "r²SCAN puts the filled 5f levels of americium too high and the empty ones too low, which can close a gap, and then makes its magnetic order unreliable.", "Without a U, r²SCAN can turn an insulating oxide or halide with moments into a metal.", "The magnetic orders were compared without spin–orbit coupling, which is strong on Os, and can change which is lowest.", "r²SCAN can give a metal moments that are too large, or that the real one lacks, and can choose the wrong order."], "caution": "Some of these results are doubtful; see the notes after them.", "structure": {"cell": {"a": 5.832, "b": 5.923, "c": 10.005, "beta": 124.72}, "sites": [["Sr", "4e", 0.2627, 0.0411, 0.7512], ["Am", "2a", 0, 0, 0], ["Os", "2d", 0.5, 0, 0.5], ["O", "4e", 0.1853, 0.0265, 0.2674], ["O", "4e", 0.2734, 0.6944, 0.0422], ["O", "4e", 0.3564, 0.2295, 0.0475]], "relaxed_in": "r²SCAN", "starting_structure": "a guess, made by putting other elements into another crystal's structure, with its cell estimated from like compounds, by learned potentials and a fit to DFT's volumes"}, "values": {"band_gap_eV": 1.28, "gap_type": "direct", "valence_top_at": "Γ", "conduction_bottom_at": "Γ", "least_direct_gap_eV": 1.28, "band_gap_with_spin_orbit_eV": null}, "ground_state": {"method": "r²SCAN", "program": "our DFT code", "energy_above_hull_meV_per_atom": 4, "band_gap_eV": 0.0, "band_gap_with_spin_orbit_eV": 0.0, "magnetic_order": "ferrimagnetic", "kind_of_order_is_decided_in_this_method": false}, "notes_on_the_results": {"notes": ["Both edges belong to the majority spin.", "HSE06 can hold up moments and open a false gap in a compound of a 4d or 5d metal that is really a metal, as many ruthenates and molybdates are.", "The structure was relaxed as a metal's, since r²SCAN leaves it no gap.", "The remaining notes are on the crystal's structure and ground state.", "The magnetic order is undecided, since the lowest states are too close to rank with confidence.", "The gap depends on the order: in r²SCAN and on the same k-points, another state, with opposed spins and no net moment, has a gap of 0.25 eV.", "Spin–orbit coupling takes the ground state's density of states at the Fermi level from 0.03 to 0.18 per eV per atom."]}, "run_times": {"this_property": ["Our DFT code, HSE06 single point with band energies (20 atoms, 60 k-points, bands at 7 k-points, spin-polarised): 23 min on 16 vCPUs (Intel Xeon).", "Our DFT code, HSE06 single point with band energies (20 atoms, 60 k-points, bands at 7 k-points, spin-polarised): 11 min on 32 vCPUs (Intel Xeon).", "Our DFT code, PBEsol+U single point, 2 runs (20 atoms, 8 k-points, spin-polarised): 16 s to 3.5 min each on 4 vCPUs (Intel Xeon).", "Our DFT code, PBEsol+U search for the lowest filling of the orbitals (20 atoms, 8 k-points, spin-polarised, light settings): 98 s on 4 vCPUs (Intel Xeon).", "Together these used 13 vCPU-hours."]}}